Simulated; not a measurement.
{"formula": "CsFeIO6", "space_group": "P312", "property": "Bader charges", "method": {"name": "r²SCAN, with Bader's analysis of the density", "program": "our DFT code", "known_error": "In our tests on over 100 crystals, our DFT code's and VASP's mean charges of an element differed by 0.01 e in the median, and by about 0.3 e at most, in perchlorates, where our DFT code's match a calculation with all the electrons."}, "notes": ["A Bader charge is not an oxidation state: in a salt it's usually smaller, and in an alloy it also counts how the atoms share the space.", "Our own script averages the atoms' charges, and gives any maximum of the density on a bond between two like atoms of a non-metal or metalloid to those atoms.", "The values leave out spin–orbit coupling.", "The remaining notes are on the crystal's structure and ground state.", "r²SCAN can choose the wrong magnetic order, or give one to a crystal that really has none."], "caution": "Some of these results are doubtful; see the notes after them.", "values": {"mean_charges_e": null}, "structure": {"cell": {"a": 5.064, "c": 6.829}, "sites": [["Cs", "1a", 0, 0, 0], ["Fe", "1d", "1/3", "2/3", 0.5], ["I", "1f", "2/3", "1/3", 0.5], ["O", "6l", 0.3882, 0.0021, 0.6571]], "relaxed_in": "r²SCAN", "starting_structure": "a calculated one from the Alexandria database"}, "ground_state": {"method": "r²SCAN", "program": "our DFT code", "energy_above_hull_meV_per_atom": 39, "magnetic_order": "antiferromagnetic"}, "notes_on_the_results": {"notes": ["A run for this analysis departs from the ground state's: a moment differs by 1.40 μB. So one of the two isn't converged, or they are in different states. For that reason its figures, which follow, don't count as the crystal's values.", "Bader charges, in e, as each element's mean: Cs +0.93, Fe +1.81, I +3.54 and O −1.05.", "The atoms' regions have mean volumes, in Å³, of: Cs 36.9, Fe 7.0, I 8.9 and O 15.1. They leave out 5% of the cell, where the density is under 0.001 electrons per bohr³.", "The remaining notes are on the crystal's structure and ground state.", "In its magnetic order, a distortion strains the crystal by up to 1.0% and shifts atoms by up to 0.08 Å, which is averaged out in the structure that is given.", "The ground state's band edges weren't searched for again with spin–orbit coupling, so its gap with that may be too wide.", "Without a U, the gap in r²SCAN of a compound with moments on an open d shell can be several times too narrow."]}, "run_times": {"this_property": ["Our DFT code, r²SCAN single point with Bader charges (36 atoms, 192 k-points, spin-polarised): 12 min on 32 vCPUs (Intel Xeon)."]}}